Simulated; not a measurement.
{"formula": "C12H13CsO9", "space_group": "P-1", "property": "orbital make-up of the electronic states", "method": {"name": "r²SCAN+rVV10, with Löwdin's projections of the states", "program": "our DFT code", "known_error": "In our tests on 61 crystals, our DFT code and VASP agreed within 0.05 eV on a centre and 1 point on a share nine times in ten, but another choice of orbitals often changes a share by 10 to 60% of itself, and typically moves a centre by 0.1 eV, or by 0.3 for an early metal's d and 0.7 for a metal's p."}, "notes": ["Our DFT code projects the states on free atoms' orbitals, made orthogonal by Löwdin's method, and our own script averages over energy, so counts and shares are approximate.", "A shell's centre is the mean energy of the middle 80% of its filled states, over all its element's atoms, and its marks are the means around their 10% and 90% points. Its count includes its share of the bonds, so a formally empty shell has one too.", "What a shell has below the lowest energy that is counted, as in the 2s bands of N, O and F, is left out, so its count can be short.", "Energies are from the valence-band top, and states are counted down to −12 eV, or −17 for Cs 5p. A shell may have gaps between its marks, so its centre is a mean and needn't be a level. Weight in a distant band can pull a mark far out, and the centre too.", "The shares of the highest filled and the lowest empty state are means over any states that are degenerate with them. Those within 0.3 eV can differ, since a flatter band nearby can outweigh that state.", "The rest of the states lies in shells that aren't named, such as most elements' outer s, or in no orbital, as between the atoms. Most metals' empty p shells aren't projected on, so their neighbours' counts and shares take in part of that weight.", "The empty d shell of Cs isn't projected on, so the other atoms' shares take in part of that weight.", "These states are calculated without spin–orbit coupling, which would split Cs 5p.", "The remaining notes are on the crystal's structure and ground state.", "The gap in r²SCAN+rVV10 is typically 20 to 30% too narrow, by our tests."], "structure": {"cell": {"a": 8.048, "b": 9.612, "c": 9.791, "alpha": 117.1, "beta": 93.95, "gamma": 98.92}, "sites": [["Cs", "2i", 0.2334, 0.0471, 0.3134], ["H", "2i", 0.005, 0.439, 0.8077], ["H", "2i", 0.0154, 0.4096, 0.5406], ["H", "2i", 0.0756, 0.8132, 0.4365], ["H", "2i", 0.1588, 0.1408, 0.9889], ["H", "2i", 0.1741, 0.6907, 0.0278], ["H", "2i", 0.235, 0.8328, 0.5547], ["H", "2i", 0.2529, 0.6608, 0.3249], ["H", "2i", 0.2809, 0.4674, 0.9588], ["H", "2i", 0.2912, 0.5441, 0.5017], ["H", "2i", 0.3431, 0.086, 0.771], ["H", "2i", 0.4204, 0.8095, 0.9927], ["H", "2i", 0.4736, 0.4087, 0.0739], ["H", "2i", 0.5176, 0.695, 0.7335], ["C", "2i", 0.0081, 0.7509, 0.8951], ["C", "2i", 0.1235, 0.4987, 0.7927], ["C", "2i", 0.1238, 0.4774, 0.6316], ["C", "2i", 0.1591, 0.6803, 0.9114], ["C", "2i", 0.2442, 0.2554, 0.7533], ["C", "2i", 0.2685, 0.5485, 0.6111], ["C", "2i", 0.2727, 0.4358, 0.8356], ["C", "2i", 0.3113, 0.9119, 0.8723], ["C", "2i", 0.3285, 0.7632, 0.8863], ["C", "2i", 0.4008, 0.6375, 0.7534], ["C", "2i", 0.4432, 0.5203, 0.8144], ["C", "2i", 0.4625, 0.5944, 0.2971], ["O", "2i", 0.0394, 0.2397, 0.2206], ["O", "2i", 0.0675, 0.1998, 0.9798], ["O", "2i", 0.1208, 0.1643, 0.6556], ["O", "2i", 0.1956, 0.8085, 0.448], ["O", "2i", 0.2724, 0.0218, 0.9899], ["O", "2i", 0.3011, 0.5742, 0.2411], ["O", "2i", 0.3424, 0.9214, 0.7513], ["O", "2i", 0.3665, 0.2074, 0.8052], ["O", "2i", 0.4734, 0.3052, 0.5709]], "relaxed_in": "r²SCAN+rVV10", "starting_structure": "a measured one from the Crystallography Open Database"}, "values": {"filled_shells": {"Cs 5p": {"electrons_per_atom": 6.0, "centre_eV": -6.34, "lower_mark_eV": -7.2, "upper_mark_eV": -5.2}, "H 1s": {"electrons_per_atom": 0.6, "centre_eV": -5.88, "lower_mark_eV": -9.8, "upper_mark_eV": -2.1}, "C 2p": {"electrons_per_atom": 2.5, "centre_eV": -4.94, "lower_mark_eV": -9.0, "upper_mark_eV": -1.3}, "O 2p": {"electrons_per_atom": 4.7, "centre_eV": -3.85, "lower_mark_eV": -8.1, "upper_mark_eV": -1.0}}, "shares_within_0.3_eV_of_the_valence_band_top_percent": {"C 2p": 73, "O 2p": 24, "H 1s": 1, "the rest": 2}, "shares_within_0.3_eV_of_the_conduction_band_bottom_percent": {"C 2p": 60, "O 2p": 28, "H 1s": 3, "the rest": 9}, "shares_of_the_highest_filled_state_percent": {"C 2p": 75, "O 2p": 23, "H 1s": 1, "the rest": 2}, "shares_of_the_lowest_empty_state_percent": {"C 2p": 61, "O 2p": 28, "H 1s": 2, "the rest": 9}}, "ground_state": {"method": "r²SCAN+rVV10", "program": "our DFT code", "energy_above_hull_meV_per_atom": 151, "magnetic_order": "none"}, "notes_on_the_results": {"notes": ["Cs 5p nowhere holds most of the states, so it has no band of its own."]}, "run_times": {"this_property": ["Our DFT code, r²SCAN+rVV10 single point with density of states (70 atoms, 36 k-points, 7×7×7 k-mesh for the density of states): 3.8 min on 16 vCPUs (AMD EPYC)."]}}